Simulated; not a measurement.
{"formula": "Ra2CoF6", "space_group": "I4/mmm", "property": "magnetic ordering temperature, exchange couplings and magnons", "method": {"name": "r²SCAN+U (U = 2.3 eV on Co) fit to collinear orders' energies, with a classical Monte Carlo", "program": "The DFT code and UppASD 6.0.2", "known_error": "On oxides and fluorides with a U it was mostly too low, and came within a quarter of the measured ordering temperature for 7 of 9 in our first test but only 1 of 11 in a second, where it gave 0.1 to 2 times the measured one, and it was far too high for a ferromagnetic iodide."}, "notes": ["The couplings are from the energies of collinear orders, with the relaxed crystal held. 14 runs were made, in cells of up to 36 atoms. The k-meshes have 18 to 36 points.", "The Curie–Weiss temperature is much rougher than an ordering temperature, and can have the wrong sign where couplings compete.", "A coupling's neighbours are the number of such pairs that an atom of its first site has, on average.", "With the same couplings, quantum spins S would have mean-field and Curie–Weiss temperatures (S + 1)/S times as large as these classical ones.", "With a U the couplings and magnons may still be too strong. Classical spins order too low, which can hide that in the temperature.", "The values leave out spin–orbit coupling.", "The remaining notes are on the crystal's structure and ground state.", "Nearly all the compounds of Ra from which the hull is built are copies of like elements' compounds, so a missing competing phase is likelier than usual.", "In our tests on five chlorides and bromides, the gap in r²SCAN with a U was up to 1.5 eV too narrow. We have tested no fluoride, whose gap may be several eV too narrow.", "r²SCAN+U can choose the wrong magnetic order, or give one to a crystal that really has none."], "caution": "Some of these results are doubtful; see the notes after them.", "structure": {"cell": {"a": 4.186, "c": 16.465}, "sites": [["Ra", "4e", 0, 0, 0.3516], ["Co", "2a", 0, 0, 0], ["F", "4c", 0, 0.5, 0], ["F", "4d", 0, 0.5, 0.25], ["F", "4e", 0, 0, 0.119]], "relaxed_in": "r²SCAN+U (U = 2.3 eV on Co)", "starting_structure": "a calculated one, made by putting other elements into a structure from the Materials Project or the Crystallography Open Database, with its cell estimated from like compounds, by learned potentials and a fit to DFT's volumes"}, "values": {"neel_temperature_K": 51, "mean_field_temperature_K": 123, "curie_weiss_temperature_K": -126, "model_keeps_the_order": true, "magnon_bandwidth_meV": 21, "fastest_magnon_speed_km_per_s": 9.5, "mean_spins_with_what_they_induce_μB": {"Co": 3.0}, "chief_couplings": [{"pair": "Co–Co", "distance_Å": 4.19, "neighbours": 4, "spins": "opposed", "J_meV": -8.1}, {"pair": "Co–Co", "distance_Å": 5.92, "neighbours": 2, "spins": "parallel", "J_meV": -0.08}, {"pair": "Co–Co", "distance_Å": 5.92, "neighbours": 2, "spins": "parallel", "J_meV": -0.07}, {"pair": "Co–Co", "distance_Å": 8.37, "neighbours": 4, "spins": "parallel", "J_meV": -0.02}]}, "ground_state": {"method": "r²SCAN+U", "program": "dft", "energy_above_hull_meV_per_atom": 0, "magnetic_order": "antiferromagnetic"}, "notes_on_the_results": {"notes": ["They are fitted to E = −Σ J e·e over pairs of unit vectors, so a positive J favours parallel spins. There are 5 couplings, out to 8.7 Å, which take in those of longer bonds. Of the couplings, 1 is too small to tell from none, and taken as none. The fit misses the energies by 0.00 meV per spin, where those energies span 32 meV per spin.", "All of one atom's couplings add up to: Co +31.9 meV. In such a sum each counts as positive where it favours this order. In the model, parallel spins lie 32 meV per spin above this order, with the structure held.", "In the model this order is stable against every small turn, so no spiral, canting or other order lies lower.", "In one direction its order has next to no stiffness, since its layers or chains are hardly coupled or since couplings cancel, and a lone layer or chain of such spins never quite orders. So the Monte Carlo's figure is only an estimate: the temperature at which the order spreads across the finite sample that was simulated, or across one of its layers. Whether and where the real crystal orders would depend on its anisotropy and on quantum fluctuations, which are left out.", "The magnons are from linear spin-wave theory without anisotropy. The long waves' speed in the slowest direction couldn't be settled."]}, "run_times": {"this_property": ["r²SCAN+U single point, 2 runs (18 atoms, 36 k-points, spin-polarised): 37 s to 1.9 min each on 4 vCPUs (Intel Xeon).", "r²SCAN+U single point, 12 runs (36 atoms, spin-polarised): from 23 s (18 k-points) to 95 s (24 k-points) on 16 vCPUs, summing to 11 min.", "UppASD, classical Heisenberg Monte Carlo temperature scan with the model's ground state and spin waves (2 spins and 12 couplings per cell, supercells of some thousands of spins): 32 s on 16 vCPUs (Intel Xeon).", "Together these used 3.2 vCPU-hours."]}}